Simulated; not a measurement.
{"formula": "La3Pt2Au4", "space_group": "C2/m", "property": "orbital make-up of the electronic states", "method": {"name": "r²SCAN, with Löwdin's projections of the states", "program": "our DFT code", "known_error": "In our tests on 61 crystals, our DFT code and VASP agreed within 0.05 eV on a centre and 1 point on a share nine times in ten, but another choice of orbitals often changes a share by 10 to 60% of itself, and typically moves a centre by 0.1 eV, or by 0.3 for an early metal's d and 0.7 for a metal's p."}, "notes": ["Our DFT code projects the states on free atoms' orbitals, made orthogonal by Löwdin's method, and our own script averages over energy, so counts and shares are approximate.", "A shell's centre is the mean energy of the middle 80% of its filled states, over all its element's atoms, and its marks are the means around their 10% and 90% points. Its count includes its share of the bonds, so a formally empty shell has one too.", "Energies are from the Fermi level, and states are counted down to −12 eV, or −17 for La 5d. A shell may have gaps between its marks, so its centre is a mean and needn't be a level. Weight in a distant band can pull a mark far out, and the centre too.", "Densities of states are of both spins, and are converged to about 5%, except beside narrow peaks and in dips. Those at the Fermi level are averaged over about 0.1 eV, so beside a steep edge they take in its tail.", "The rest of the states lies in shells that aren't named, such as most elements' outer s, or in no orbital, as between the atoms. Most metals' empty p shells aren't projected on, so their neighbours' counts and shares take in part of that weight.", "The d shell of La is wide enough to take in part of the neighbours' states, so its weight in the filled states and at the Fermi level can be too high.", "The f shell of La is empty in the free atom, so its count is mixed in from other states, and its weight in the filled states and at the Fermi level depends much on the projection.", "These states are calculated without spin–orbit coupling, which would split Au 5d and Pt 5d."], "structure": {"cell": {"a": 11.84, "b": 4.305, "c": 9.402, "beta": 116.95}, "sites": [["La", "2a", 0, 0, 0], ["La", "4i", 0.3177, 0, 0.3633], ["Pt", "4i", 0.3871, 0, 0.732], ["Au", "4i", 0.0154, 0, 0.3597], ["Au", "4i", 0.2658, 0, 0.9201]], "relaxed_in": "r²SCAN", "starting_structure": "a calculated one from the Alexandria database"}, "values": {"filled_shells": {"La 5d": {"electrons_per_atom": 2.1, "centre_eV": -3.05, "lower_mark_eV": -5.8, "upper_mark_eV": -0.3}, "La 4f": {"electrons_per_atom": 0.2, "centre_eV": -2.61, "lower_mark_eV": -5.3, "upper_mark_eV": -0.3}, "Pt 5d": {"electrons_per_atom": 9.0, "centre_eV": -3.13, "lower_mark_eV": -5.1, "upper_mark_eV": -2.0}, "Au 5d": {"electrons_per_atom": 9.6, "centre_eV": -4.69, "lower_mark_eV": -5.8, "upper_mark_eV": -2.9}}, "states_at_the_fermi_level_per_eV_per_atom": 0.54, "mean_states_per_eV_per_atom_in_ranges_from_the_fermi_level": {"−1.5 to 0 eV": 0.35, "−0.3 to 0 eV": 0.47, "0 to 0.3 eV": 0.61, "0 to 1.5 eV": 0.76}, "shares_at_the_fermi_level_percent": {"La 5d": 52, "Pt 5d": 6, "La 4f": 6, "Au 5d": 4, "the rest": 32}, "states_at_the_fermi_level_per_eV_per_atom_of_its_element": {"La 5d": 0.84, "La 4f": 0.092, "Pt 5d": 0.15, "Au 5d": 0.053}}, "ground_state": {"method": "r²SCAN", "program": "our DFT code", "energy_above_hull_meV_per_atom": 15, "magnetic_order": "none"}, "notes_on_the_results": {"notes": ["Within 1.5 eV of the Fermi level the density of states, per eV and atom and averaged over about 0.1 eV, is highest (1.29) at the upper end of that range. Within 1.5 eV of the Fermi level it is lowest (0.26) at −0.60 eV."]}, "run_times": {"this_property": ["Our DFT code, r²SCAN single point with density of states (9 atoms, 9×9×9 k-mesh, 17×17×17 k-mesh for the density of states): 2.2 min on 16 vCPUs (AMD EPYC)."]}}